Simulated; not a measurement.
{"formula": "BeSiAsP", "space_group": "I2_12_12_1", "property": "point defect", "of": {"defect": "Al on Be's site"}, "method": {"name": "HSE06 supercell at one k-point, with the atoms held where r²SCAN left them after a search in PBEsol, and corrected for its size", "program": "VASP 6.6.1, with our DFT code for the band gap and the permittivities, and pydefect 0.10.1 for the correction"}, "notes": ["Charges from +1 to −1 were calculated, in a supercell of 48 atoms whose images lie 9.8 Å apart. There, at one mean-value k-point, away from Γ, VASP relaxed eleven defect structures with PBEsol, and then, with r²SCAN, the best at each charge that the defect held. A relaxation stops, often at its first step in the second functional, once it is predicted to gain under 4 meV more in the first or 8 meV in the second, and that gain is counted. One that runs out of steps may have up to 50 meV left. The size correction (after Kumagai and Oba) uses a static permittivity of 10.1 to 10.5 by axis.", "Only the nearest neighbours are listed, so longer bonds may be left out.", "A shallow level's depth isn't the hybrid's own, since the model takes its mass and permittivity from the study in r²SCAN.", "The remaining notes are on the crystal's structure and ground state.", "The gap in r²SCAN is typically 20 to 30% too narrow, by our tests."], "caution": "Some of these results are doubtful; see the notes after them.", "structure": {"cell": {"a": 5.221, "b": 5.233, "c": 10.416}, "sites": [["Be", "4c", 0, 0.25, 0.119], ["Si", "4c", 0, 0.25, 0.6213], ["As", "4a", 0.7692, 0, 0.25], ["P", "4b", 0.25, 0.0107, 0]], "relaxed_in": "r²SCAN", "starting_structure": "a calculated one from the Open Quantum Materials Database"}, "values": {"host_band_gap_eV": 1.53, "stable_charges": [1, 0], "transition_levels": [{"charges": "+1/0", "above_valence_band_eV": 1.48, "below_conduction_band_eV": 0.05, "kind": "shallow donor"}]}, "ground_state": {"method": "r²SCAN", "program": "our DFT code", "energy_above_hull_meV_per_atom": 8, "magnetic_order": "none"}, "notes_on_the_results": {"notes": ["VASP then ran HSE06 on two of the defect's structures and on the perfect cell, with the atoms held. Those are the states that were stable in r²SCAN or might become so, and the hybrid hasn't tested any other charge. The valence-band top is the perfect cell's highest level, moved by r²SCAN's step from its k-point to the true top, and the gap of 1.5 eV is HSE06's by our DFT code.", "As the Fermi level rises through the gap, the defect's charge goes from +1 to 0. (+1/0) is shallow: no deeper state of its electron was found, and a hydrogen-like model with a calculated band mass of 0.35 free-electron masses binds it by roughly 0.046 eV. No negative state was found to be stable in the gap.", "Counting from the valence-band top, the study from r²SCAN's energies, in the same gap, has (+1/0) shallow, about 0.046 eV from the conduction-band bottom by a hydrogen-like model.", "At a charge of +1, it has 2 P at 2.34 Å and 2 As at 2.39 Å, where Be had 2 P at 2.19 Å and 2 As at 2.24 Å.", "In HSE06 some of the charge is in a band at a charge of 0, so that state is left out.", "At a charge of −1 the extra electrons spread widely from each of the search's usual starting structures that settled in PBEsol, whose conduction band lies too low. So four distorted starting structures were relaxed again at a k-point where that band lies 0.71 eV higher. The lowest structure that kept those electrons localised was relaxed in r²SCAN at the usual k-point, and kept them there too.", "These further numbers aren't settled. A state at a charge of 0 isn't counted, since some of the charge is in a band. If it is counted, then by HSE06's own states, at +1 and 0, (+1/0) lies 0.30 eV inside the conduction band. The energy of so spread an electron depends on the cell. At its one k-point, the perfect crystal's lowest empty level lies 0.73 eV above the conduction-band bottom, and the electron gains up to 0.15 eV by exchange with itself.", "Another form of this crystal is 5 meV per atom lower, so this one may be unstable to a distortion that this supercell can't hold."], "on_the_method": {"known_error": "Twenty donors' levels were 0.13 eV from measured ones on average, but the eight deeper than 0.1 eV were 0.3 off and the worst 1.2."}}, "run_times": {"this_property": ["Our DFT code, r²SCAN single point (8 atoms, 72 k-points): 6 s on 4 vCPUs (AMD EPYC).", "Our DFT code, HSE06 single point with band energies, 2 runs (8 atoms, 5×5×5 k-mesh): 47 s (bands at 2 k-points) and 49 s (bands at 1 k-point) on 16 vCPUs (AMD EPYC).", "Our DFT code, r²SCAN single point with band energies (8 atoms, 128 k-points, bands at 4 k-points): 9 s on 4 vCPUs (AMD EPYC).", "Our DFT code, r²SCAN DFPT Γ-point phonons, permittivity and Born charges with their ground state (8 atoms, 144 k-points, 9×9×9 k-mesh for the density and further k-points of its own for the field's response): 36 s on 16 vCPUs (AMD EPYC).", "pydefect, finite-size charge corrections, 12 runs: 2 to 3 s each on 4 vCPUs (AMD EPYC), summing to 25 s.", "Its runs, timed or not, include those on the perfect crystal, and the semilocal search for the defect's structures."]}}